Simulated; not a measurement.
{"material": "ZnO with Ca on 8.33% of the cation sites, stress-free", "series": ["ZnO with 4 X on cation sites, in a cell of 48 formula units, stress-free: the element X changes", "ZnO with n Ca on cation sites, in a cell of 48 formula units, stress-free: the number n changes", "Wurtzites with 4 Ca on cation sites, in a cell of 48 formula units, stress-free: the host changes"], "method": "Plane-wave PAW DFT in our DFT code, with static nuclei, in a neutral periodic cell of 48 formula units, Zn44Ca4O48. Structures were searched with the learned potential PET-MAD, which also proposed the steps, and relaxed on r²SCAN+rVV10's forces at the k-point (¼, ¼, ¼). Values in r²SCAN, PBEsol and LDA are each relaxed again in that functional, on its own lattice, and HSE06's are single points on the r²SCAN+rVV10 structures. Energies, gaps and charges are taken on four k-points that include Γ, after a search for lower electronic states, which also tries spin in the main method, and in the others if the gap is narrow. A gap is between the last filled and the first empty level there, a defect's included. The smooth cutoff is centred at 570 eV, or 510 eV in HSE06. The cell's size and c/a are free, and it keeps its hexagonal shape. The cations are in one fixed quasi-random arrangement. Coordinations are Hoppe's effective ones, with their weighted bond lengths. The dopants' and vacancies' sites aren't searched again in the reversed state, so it can differ in energy. Uniform reversal is a climbing elastic band on which the columns of atoms along c are held in step. The atoms are otherwise free. A barrier is its top over the starting state. That top wasn't tested for a second unstable direction, so a lower way may lie beside it. The polarisation is half the charge that a reversal moves along c, by Berry phases. Those phases, and the images' and the reversed state's energies, are at (¼, ¼, ¼). The steepest slope is the field along c at which the band's own path would run downhill throughout. Nothing is relaxed in a field, so it only estimates the intrinsic coercive field. Real films switch by nuclei and moving walls, at lower fields. The free path holds no atoms, and its barrier depends on the cell's size. It was searched with PET-MAD, on which its way between the saddles rests. The other methods have only the saddle that is highest in the main one.", "known_errors": ["The checks against measurements give mean differences, for r²SCAN+rVV10 unless another method is named. Our marks were set beforehand. A value's is in brackets, and changes between compositions or stresses have to be within 50% of their size, with 80% going the right way.", "The polarisation, against the remanent one of AlScN, AlBN, AlYN, AlGdN, GaScN and ZnMgO films: 7% off on 15 values (mark 10%); the changes are 37% off; 6 of 6 go the right way. This met our marks.", "The steepest slope of a uniform reversal's energy against its polarisation, in stress-free cells, against alloy films' coercive fields: 4.0 times as large on 9 values (mark 50%). This missed our marks. In clamped AlScN it's 6 times. Films switch by nuclei and moving walls.", "That slope's relative changes, against those of coercive fields: the changes are 39% off; 12 of 14 go the right way. This met our marks.", "Barriers have no measured values. Other dopants weren't checked, nor the effects of vacancies.", "VASP's r²SCAN+rVV10 differs by 1% on 6 barriers (of 228 meV per formula unit on average).", "In undoped crystals, on 24 barriers (of 409 meV per formula unit on average), the differences from the RPA are 3% for r²SCAN+rVV10, 4% for r²SCAN, 8% for PBEsol, 4% for LDA and 2% for HSE06.", "The free path is searched twice, the second time harder, and the lower sound one is kept. ", "Our DFT code warns that the Berry phases' mesh is coarse, but 2×2×4 k-points changed 7 polarisations by 0.2% at most.", "Another quasi-random arrangement of the dopants changed 12 uniform barriers by 4% on average, and 19 meV per formula unit at most."], "starting_state": {"r²SCAN+rVV10": {"a_A": 3.271, "c_A": 5.207, "c_over_a": 1.592, "mean_u": 0.3834, "least_and_most_buckling_of_a_column_A": [0.47, 0.65], "volume_per_cation_site_A3": 24.13, "by_element": {"Zn": {"coordination": 4.0, "bond_A": 1.971, "bader_charge_e": 1.28}, "Ca": {"coordination": 4.0, "bond_A": 2.199, "bader_charge_e": 1.54}, "O": {"coordination": 3.9, "bond_A": 1.979, "bader_charge_e": -1.3}}}, "gap_eV": {"r²SCAN+rVV10": 1.45, "HSE06": 2.79}}, "uniform_reversal": {"by the layered hexagonal structure": {"motion": "Each buckled layer flattens, and buckles the other way.", "barrier_meV_per_formula_unit": {"r²SCAN+rVV10": 92.1, "r²SCAN": 103.1, "PBEsol": 104.4, "LDA": 104.5, "HSE06": 115.6}, "polarisation_uC_per_cm2": {"r²SCAN+rVV10": 80.7, "r²SCAN": 80.3, "PBEsol": 81.4, "LDA": 83.7}, "steepest_slope_as_a_field_there_and_back_MV_per_cm": {"r²SCAN+rVV10": [15.2, 15.3], "r²SCAN": [16.4, 16.5], "PBEsol": [16.5, 16.6], "LDA": [17.1, 17.1]}, "reversed_state's_energy_meV_per_formula_unit": {"r²SCAN+rVV10": 0.0, "r²SCAN": 0.0, "PBEsol": 0.0, "LDA": 0.0}, "r²SCAN+rVV10": {"anions'_mean_travel_against_the_cations_A": 1.213, "effective_charge_of_an_anion_over_that_travel_e": -2.0, "images": {"charge_switched_uC_per_cm2": [0.0, 6.0, 13.9, 23.6, 36.2, 53.4, 78.8, 105.8, 124.9, 137.7, 147.5, 155.3, 161.4], "energy_meV_per_formula_unit": [0.0, 5.1, 20.1, 42.3, 66.6, 85.9, 92.5, 87.4, 67.7, 43.0, 20.6, 5.3, 0.0], "largest_force_left_eV_per_A": 0.03}}, "top": {"r²SCAN+rVV10": {"a_A": 3.454, "c_A": 4.475, "c_over_a": 1.296, "mean_u": 0.4976, "least_and_most_buckling_of_a_column_A": [0.0, 0.02], "volume_per_cation_site_A3": 23.11, "by_element": {"Zn": {"coordination": 4.4, "bond_A": 2.028, "bader_charge_e": 1.3}, "Ca": {"coordination": 4.9, "bond_A": 2.225, "bader_charge_e": 1.52}, "O": {"coordination": 4.4, "bond_A": 2.039, "bader_charge_e": -1.32}}}, "gap_eV": {"r²SCAN+rVV10": 1.55, "HSE06": 2.83}}}}, "lowest_free_path_found": {"search": "PET-MAD relaxed 10 paths, towards 1 reversed state. The one that was kept, by its r²SCAN+rVV10 top, began as the route by the layered hexagonal structure, taken by single columns. It has 18 high summits in PET-MAD, of which r²SCAN+rVV10 refined 1.", "barrier_meV_per_formula_unit": {"r²SCAN+rVV10": 56.8, "r²SCAN": 52.4, "PBEsol": 50.9, "LDA": 57.7, "HSE06": 47.5}, "r²SCAN+rVV10": {"barrier_eV_per_cell": 2.73, "barrier_over_the_lowest_uniform_one": 0.62, "columns_at_the_top": {"under a fifth of the way": 9, "on their way": 1, "over four fifths of the way": 14}}, "top": {"r²SCAN+rVV10": {"a_A": 3.301, "c_A": 5.202, "c_over_a": 1.576, "mean_u": 0.5241, "least_and_most_buckling_of_a_column_A": [-0.64, 0.63], "volume_per_cation_site_A3": 24.55, "by_element": {"Zn": {"coordination": 3.9, "bond_A": 1.967, "bader_charge_e": 1.28}, "Ca": {"coordination": 4.1, "bond_A": 2.214, "bader_charge_e": 1.54}, "O": {"coordination": 3.8, "bond_A": 1.976, "bader_charge_e": -1.31}}}, "gap_eV": {"r²SCAN+rVV10": 1.46, "HSE06": 2.81}}}, "changes": {"from": "ZnO, stress-free", "the barrier to uniform reversal by the layered hexagonal structure, in meV per formula unit": {"r²SCAN+rVV10": -15.5, "r²SCAN": -15.7, "PBEsol": -17.3, "LDA": -19.9, "HSE06": -15.6, "methods_agree_on_the_sign": "yes"}, "the barrier on the lowest free path found, in meV per formula unit": {"r²SCAN+rVV10": -10.1, "r²SCAN": -9.5, "PBEsol": -8.9, "LDA": -9.5, "HSE06": -8.2, "methods_agree_on_the_sign": "yes"}, "the polarisation that reverses by the layered hexagonal structure, in μC/cm²": {"r²SCAN+rVV10": -4.7, "r²SCAN": -4.6, "PBEsol": -4.2, "LDA": -4.6, "methods_agree_on_the_sign": "yes"}}, "r²SCAN+rVV10_structure_at_the_top_by_the_layered_hexagonal_structure": {"cell_A": [[10.361, 0.0, 0.0], [0.0, 11.964, 0.0], [0.0, 0.0, 8.951]], "fractional_positions": {"Zn": "0.9998 0.0021 0.9710; 0.1654 0.2505 0.9714; 0.0013 0.1674 0.2200; 0.1621 0.4163 0.2165; 0.9947 0.0020 0.4717; 0.1611 0.2506 0.4711; 0.9999 0.1677 0.7229; 0.1609 0.4161 0.7246; 0.9987 0.5001 0.9714; 0.1642 0.7503 0.9704; 0.0028 0.6656 0.2200; 0.1620 0.9157 0.2173; 0.9929 0.4997 0.4712; 0.1593 0.7509 0.4721; 0.9996 0.6650 0.7230; 0.1612 0.9161 0.7252; 0.3316 0.9994 0.9715; 0.5009 0.2440 0.9749; 0.3304 0.1692 0.2175; 0.5012 0.4107 0.2194; 0.5051 0.2455 0.4689; 0.3298 0.1648 0.7258; 0.3308 0.5018 0.9724; 0.4984 0.7524 0.9678; 0.3294 0.6719 0.2162; 0.5004 0.9210 0.2170; 0.5030 0.7523 0.4757; 0.3296 0.6733 0.7253; 0.5031 0.9172 0.7255; 0.6688 0.9993 0.9712; 0.8339 0.2483 0.9720; 0.6689 0.1647 0.2199; 0.8363 0.4107 0.2196; 0.6730 0.9996 0.4718; 0.8336 0.2483 0.4711; 0.6711 0.1610 0.7233; 0.8383 0.4141 0.7236; 0.6712 0.4985 0.9721; 0.8376 0.7526 0.9693; 0.8373 0.9209 0.2201; 0.6738 0.4982 0.4723; 0.8374 0.7522 0.4745; 0.6711 0.6701 0.7240; 0.8362 0.9174 0.7231", "Ca": "0.3318 0.9996 0.4709; 0.5034 0.4123 0.7253; 0.3285 0.5036 0.4670; 0.6680 0.6681 0.2208", "O": "0.0009 0.0042 0.2162; 0.1649 0.2505 0.2162; 0.9990 0.1654 0.4729; 0.1479 0.4111 0.4655; 0.9997 0.0024 0.7241; 0.1663 0.2509 0.7238; 0.9996 0.1678 0.9675; 0.1649 0.4165 0.9739; 0.9971 0.5011 0.2164; 0.1642 0.7503 0.2160; 0.9987 0.6632 0.4730; 0.1478 0.9114 0.4678; 0.9995 0.5000 0.7236; 0.1625 0.7521 0.7241; 0.9991 0.6656 0.9676; 0.1643 0.9166 0.9723; 0.3309 0.0013 0.2134; 0.5002 0.2442 0.2170; 0.3316 0.1833 0.4695; 0.5143 0.4102 0.4642; 0.3302 0.9971 0.7275; 0.5017 0.2297 0.7234; 0.3311 0.1669 0.9714; 0.4999 0.4143 0.9772; 0.3325 0.5021 0.2127; 0.4860 0.7596 0.2155; 0.3318 0.6863 0.4714; 0.5171 0.9128 0.4731; 0.3189 0.5074 0.7265; 0.5005 0.7500 0.7252; 0.3323 0.6688 0.9686; 0.5008 0.9190 0.9668; 0.6683 0.9987 0.2163; 0.8354 0.2463 0.2220; 0.6695 0.1636 0.4672; 0.8337 0.4130 0.4701; 0.6703 0.9975 0.7244; 0.8325 0.2488 0.7187; 0.6696 0.1657 0.9735; 0.8358 0.4130 0.9705; 0.6695 0.4854 0.2153; 0.8503 0.7591 0.2225; 0.6683 0.6653 0.4773; 0.8344 0.9168 0.4713; 0.6838 0.5065 0.7257; 0.8373 0.7529 0.7185; 0.6689 0.6686 0.9647; 0.8349 0.9171 0.9695"}}, "run_times": ["one route's r²SCAN+rVV10 relaxations and elastic bands in our DFT code, with starts and steps from PET-MAD (96 atoms): 796 s on 8 vCPUs (Intel Xeon).", "a search for paths with PET-MAD, and its r²SCAN+rVV10 saddles in our DFT code, 2 runs (96 atoms): 2,444 to 3,537 s each on 16 vCPUs (AMD EPYC, Intel Xeon).", "r²SCAN+rVV10 single points in our DFT code, with a search for lower electronic states and Bader charges (96 atoms): 717 s on 8 vCPUs (AMD EPYC).", "the phases, bands and saddle relaxed again in r²SCAN, in our DFT code, with steps from PET-MAD (96 atoms): 637 s on 8 vCPUs (Intel Xeon).", "r²SCAN single points in our DFT code, with a search for lower electronic states (96 atoms): 178 s on 8 vCPUs (AMD EPYC).", "the phases, bands and saddle relaxed again in PBEsol, in our DFT code, with steps from PET-MAD (96 atoms): 431 s on 8 vCPUs (AMD EPYC).", "PBEsol single points in our DFT code, with a search for lower electronic states (96 atoms): 178 s on 8 vCPUs (Intel Xeon).", "the phases, bands and saddle relaxed again in LDA, in our DFT code, with steps from PET-MAD (96 atoms): 1,421 s on 8 vCPUs (Intel Xeon).", "LDA single points in our DFT code, with a search for lower electronic states (96 atoms): 116 s on 8 vCPUs (AMD EPYC).", "HSE06 single points in our DFT code, with a search for lower electronic states (96 atoms): 40 s on one H100.", "r²SCAN+rVV10 single points in our DFT code, with a search for lower electronic states and Berry phases (96 atoms): 477 s on 8 vCPUs (Intel Xeon).", "r²SCAN single points in our DFT code, with a search for lower electronic states and Berry phases (96 atoms): 197 s on 8 vCPUs (AMD EPYC).", "PBEsol single points in our DFT code, with a search for lower electronic states and Berry phases (96 atoms): 251 s on 8 vCPUs (Intel Xeon).", "LDA single points in our DFT code, with a search for lower electronic states and Berry phases (96 atoms): 150 s on 8 vCPUs (AMD EPYC)."]}